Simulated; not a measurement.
{"formula": "CoRuP4", "space_group": "P2/m", "property": "electric field gradients and quadrupole couplings", "method": {"name": "r²SCAN", "program": "dft", "known_error": "In our tests on 74 crystals, 83 quadrupole couplings of various elements lay typically 10% from the measured ones, and within 25% four times in five, though small ones can be far off."}, "notes": ["The gradients are for atoms at rest. Vzz is the tensor's principal value of largest size. A coupling is the size of eQVzz/h, for the isotope's tabulated quadrupole moment Q (Stone, IAEA, INDC(NDS)-0833, 2021). A site's number counts its element's sites in the structure's order.", "The remaining notes are on the crystal's structure and ground state.", "r²SCAN puts the magnetic metals Cr, Fe and Co too low in energy beside many of their compounds, so one that has been made can seem unstable, most of all where that element is among its competing phases."], "caution": "Some of these results are doubtful; see the notes after them.", "values": {"sites": {"Co": {"Vzz_1e21_V_per_m2": -1.56, "asymmetry": 0.85, "Vzz_axis": "at 17° to its shortest bond (to P)", "isotope": "59Co", "quadrupole_coupling_size_MHz": 15.8, "highest_NQR_line_MHz": 3.13}, "Ru": {"Vzz_1e21_V_per_m2": 17.2, "asymmetry": 0.91, "isotope": "101Ru", "quadrupole_coupling_size_MHz": 191, "highest_NQR_line_MHz": 51.4}, "P1": {"Vzz_1e21_V_per_m2": -7.08, "asymmetry": 0.65}, "P2": {"Vzz_1e21_V_per_m2": -7.43, "asymmetry": 0.45}}}, "structure": {"cell": {"a": 4.959, "b": 2.906, "c": 5.732, "beta": 89.97}, "sites": [["Co", "1a", 0, 0, 0], ["Ru", "1h", 0.5, 0.5, 0.5], ["P", "2m", 0.1604, 0, 0.6351], ["P", "2n", 0.3209, 0.5, 0.1199]], "relaxed_in": "r²SCAN", "starting_structure": "a guess, made by putting other elements into a structure that a learned potential had relaxed, and scaling its cell"}, "ground_state": {"method": "r²SCAN", "program": "dft", "energy_above_hull_meV_per_atom": 34, "magnetic_order": "none"}, "notes_on_the_results": {"notes": ["By Löwdin's projections, Co's d orbitals hold 7.95 electrons, and dxy + dx²−y² − (dxz + dyz)/2 − dz² is +0.04, with z along the axis of Vzz. These counts move charge from anions to cations, so they compare only between sites with like neighbours, and to about 0.03 electron. A positive imbalance makes Vzz more positive, but uneven p orbitals, which aren't counted, often outweigh it.", "At Ru, P1 and P2, a coarser mesh of k-points may change the gradient by up to a quarter, or by 0.04 × 10²¹ V/m² where it is small.", "Where the asymmetry is near 1, Vzz's sign and axis say little."]}, "run_times": {"this_property": ["r²SCAN single point with electric field gradients, 2 runs (6 atoms): 11 s (4,620 k-points) and 12 s (2,160 k-points) on 16 vCPUs (AMD EPYC).", "r²SCAN single point (6 atoms, 1,008 k-points): 27 s on 4 vCPUs (AMD EPYC).", "Together these used 7.9 vCPU-minutes."]}}